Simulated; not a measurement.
{"formula": "Cs2V3O8", "space_group": "P4bm", "property": "band gap and magnetic moments under pressure", "method": {"name": "r²SCAN+U (U = 1 eV on V), from cells of slightly less and more volume with the shape and atoms relaxed, at 0 K", "program": "dft", "known_error": "In our tests of r²SCAN on nine mostly stiff crystals without moments, the gap's dE/d ln V was on average 1.0 eV from the measured one and its dE/dP 7 meV per GPa, though a soft crystal's error per GPa can be many times that, and those tests say nothing of a magnet's slopes."}, "notes": ["The remaining notes are on the crystal's structure and ground state.", "r²SCAN+U can choose the wrong magnetic order, or give one to a crystal that really has none.", "A U can give moments to a compound with one d electron that really has none, as it does the metal SrVO₃, and VO₂, whose ions really pair."], "caution": "The crystal's structure or ground state is in some doubt; see the notes after the results.", "structure": {"cell": {"a": 8.92, "c": 6.088}, "sites": [["Cs", "4c", 0.171, 0.671, 0], ["V", "2a", 0, 0, 0.4744], ["V", "4c", 0.3667, 0.8667, 0.4772], ["O", "2a", 0, 0, 0.7376], ["O", "2b", 0.5, 0, 0.3704], ["O", "4c", 0.3709, 0.8709, 0.745], ["O", "8d", 0.0839, 0.1933, 0.3786]], "relaxed_in": "r²SCAN+U (U = 1 eV on V)", "starting_structure": "a measured one from the Crystallography Open Database"}, "values": {"gap_slope_with_pressure_meV_per_GPa": -28.7, "gap_slope_with_log_volume_eV": 1.03, "least_direct_gap_slope_with_log_volume_eV": 1.04, "log_moment_slope_with_log_volume": 0.09, "hydrostatic_bulk_modulus_GPa": 35.9}, "ground_state": {"method": "r²SCAN+U", "program": "dft", "energy_above_hull_meV_per_atom": 0, "band_gap_eV": 1.77, "magnetic_order": "ferromagnetic", "kind_of_order_is_decided_in_this_method": false}, "notes_on_the_results": {"notes": ["With 2% less and more volume (steps of 0.02 in ln V), and the shape and atoms relaxed, in the same magnetic order, the pressure changes by +0.75 and −0.69 GPa, which is a bulk modulus of 35.9 GPa. Each 1% of volume changes a by 0.12% and c by 0.77%.", "The r²SCAN+U gap changes by −21 meV when squeezed and by +21 meV when stretched, so dE/d ln V is 1.03 eV and dE/dP is −28.7 meV per GPa.", "The gap stays direct, so the least direct gap has nearly the same slope.", "The integral of the spin density's size, which is 0.11 μB per atom, changes by −0.18% when squeezed and by +0.18% when stretched, so d ln m/d ln V is 0.09. The net moment doesn't change.", "The remaining notes are on the crystal's structure and ground state.", "The magnetic order is undecided, since the lowest states are too close to rank with confidence."]}, "run_times": {"this_property": ["r²SCAN+U relaxation in a fixed cell, 5 runs (26 atoms, 72 k-points, spin-polarised): from 37 s (2 steps) to 2.0 min (7 steps) on 16 vCPUs (AMD EPYC), summing to 5.9 min.", "r²SCAN+U single point with band energies, 3 runs (26 atoms, 72 k-points, bands at 31 k-points, spin-polarised): 35 to 68 s each on 16 vCPUs (AMD EPYC), summing to 2.5 min.", "Together these used 2.2 vCPU-hours."]}}